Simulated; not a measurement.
{"formula": "Rb2Cu(CO3)2", "space_group": "C2/m", "property": "relaxed structure and formation energy", "method": {"name": "r²SCAN+U (U = 3 eV on Cu)", "program": "dft", "known_error": "On oxides, oxysalts and halides of mono- and divalent Cu in our tests, each left out of the fit of its elements' energies, it missed measured formation enthalpies by 0.02 eV per atom on average. Its competing phases and elements may have used any of our builds. Put on one zero, their energies agreed within 0.13 meV per atom in nine of ten, but about one magnetic run in fifty ended in another state."}, "notes": ["A learned potential took the relaxation's first steps, and DFT finished it. No distortion of lower symmetry was looked for, except any that an order of spins or orbitals brings, so the crystal may be unstable against one.", "The hull is built from a list of measured and predicted phases of these elements, in the same method. Most of those were relaxed by a learned potential and then loosely by DFT, which in a few left the potential's cell as it was.", "The energies of the metals with a U, and of O₂, F₂ and Cl₂, each have a shift that is fitted to measured formation enthalpies.", "A label such as O1 counts that element's sites, in the structure's order.", "The formation energy is relative to bcc Rb, Cu's fitted energy, graphite and O₂'s fitted energy.", "Its gap is called direct or indirect in the zone of the magnetic cell, which is twice as large as the crystal's primitive cell and folds its bands.", "In our tests on ten oxides and oxychlorides of divalent Cu, the gap in r²SCAN with a U missed measured ones by 0.4 eV on average, and was from 1.0 too narrow to 0.4 too wide.", "r²SCAN+U can choose the wrong magnetic order, or give one to a crystal that really has none."], "caution": "Some of these results are doubtful; see the notes after them.", "structure": {"cell": {"a": 11.786, "b": 4.919, "c": 6.527, "beta": 117}, "sites": [["Rb", "4i", 0.1893, 0, 0.6894], ["Cu", "2a", 0, 0, 0], ["C", "4i", 0.4943, 0, 0.2097], ["O", "4i", 0.3783, 0, 0.1583], ["O", "8j", 0.0594, 0.2747, 0.2407]], "relaxed_in": "r²SCAN+U (U = 3 eV on Cu)", "before_relaxation": {"source": "a calculated one from the Alexandria database", "space_group": "C2/m", "cell": {"a": 12.232, "b": 4.959, "c": 6.686, "beta": 118.71}, "sites": [["Rb", "4i", 0.1913, 0, 0.6954], ["Cu", "2a", 0, 0, 0], ["C", "4i", 0.4986, 0, 0.2124], ["O", "4i", 0.3854, 0, 0.1655], ["O", "8j", 0.0632, 0.2758, 0.2415]]}}, "values": {"formation_energy_eV_per_atom": -1.669, "energy_above_hull_meV_per_atom": 12, "band_gap_eV": 1.98, "gap_is_direct": false, "least_direct_gap_eV": 2.05, "density_g_per_cm3": 3.49, "volume_Å3_per_atom": 15.33, "magnetic_order": "antiferromagnetic", "kind_of_order_is_decided_in_this_method": true, "net_moment_μB_per_formula_unit": 0.0, "dimensions_of_bonding": 3, "is_polar": false, "nearest_neighbours_Å": {"C–O": 1.25, "Cu–O": 1.95, "Rb–O": 2.85}, "neighbours": {"Rb": "7 O at 2.85 to 3.00 Å [2 more O at 3.44 Å]", "Cu": "4 O at 1.95 Å [CuO₄ square]", "C": "3 O (1 at 1.25 and 2 at 1.31 Å)", "O1": "1 C at 1.25 Å and 3 Rb (1 at 2.85 and 2 at 2.90 Å)", "O2": "1 C at 1.31 Å, 1 Cu at 1.95 Å (C–O–Cu 119°) and 2 Rb at 2.95 and 3.00 Å"}, "shortest_distances_of_other_pairs_Å": {"Rb–Cu": 3.63}, "lowest_mixture_of_other_formulas": [{"formula": "Rb2C2O5", "space_group": "P2_1", "share_of_atoms": 0.818, "formation_energy_eV_per_atom": -1.837, "structure_is_from": "our own calculations"}, {"formula": "CuO", "space_group": "C2/c", "share_of_atoms": 0.182, "formation_energy_eV_per_atom": -0.813, "structure_is_from": "the Materials Project"}], "energy_above_that_mixture_meV_per_atom": -18}, "notes_on_the_results": {"notes": ["Through its 4 O, Cu shares corners with 4 C. Through its 3 O, C shares corners with 2 Cu. That count leaves out Rb.", "The crystal lies 12 meV per atom above another structure of this formula, one built by analogy with a form of K₂CuC₂O₆, in space group Fdd2. That structure has a formation energy of −1.681 eV per atom and 15.5 Å³ per atom, and is listed with 22 atoms in its primitive cell. On its own mesh of k-points, that structure's gap is 1.9 eV in r²SCAN+U (a full calculation may find another magnetic order, and a gap that differs by about 1 eV).", "Occupations of the d shells' natural orbitals, out of 1 for each spin, with U = 3 eV on Cu: Cu, majority 1.00 × 3, 0.98 × 2 and minority 1.00 × 3, 0.98, 0.38.", "The electrons with a U may settle in several states, and this is the lowest that a search found in this cell."]}, "run_times": {"relaxation_and_ground_state": ["The learned potential PET-MAD, first guess at the structure, which DFT may not use (11 atoms): 16 s on 4 vCPUs (AMD EPYC).", "r²SCAN+U single point, 13 runs: from 4 s (11 atoms, 36 k-points, light settings) to 25 s (11 atoms, 60 k-points, spin-polarised) on 4 vCPUs (Intel Xeon), summing to 3.3 min.", "r²SCAN+U single point, 3 runs (spin-polarised): from 9 s (11 atoms, 240 k-points) to 20 s (22 atoms, 24 k-points, light settings) on 16 vCPUs, summing to 41 s.", "r²SCAN+U search for the lowest filling of the orbitals, 2 runs (spin-polarised, light settings): 18 s (11 atoms, 16 k-points) and 28 s (22 atoms, 12 k-points) on 4 vCPUs (Intel Xeon).", "r²SCAN+U relaxation, 2 runs (spin-polarised): 12 s (11 atoms, 60 k-points, 8 steps) and 14 s (22 atoms, 32 k-points, 5 steps) on 16 vCPUs.", "r²SCAN+U single point with band energies, 2 runs (22 atoms, 120 k-points, spin-polarised): 20 s (bands at 77 k-points) and 36 s (bands at 131 k-points) on 16 vCPUs (AMD EPYC).", "Together these used 50 vCPU-minutes."]}}